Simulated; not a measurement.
{"formula": "Ba2RhNpS6", "space_group": "C2/m", "property": "electric field gradients and quadrupole couplings", "method": {"name": "r²SCAN", "program": "dft", "known_error": "In our tests on 74 crystals, none a known magnet or with a U, 83 quadrupole couplings lay typically 10% from the measured ones, but small ones can be far off, and in four salts with nearly degenerate d orbitals Fe's Mössbauer splittings were mostly 1.6 to 3 times too large."}, "notes": ["The gradients are for atoms at rest. Vzz is the tensor's principal value of largest size. A coupling is the size of eQVzz/h, for the isotope's tabulated quadrupole moment Q (Stone, IAEA, INDC(NDS)-0833, 2021). A site's number counts its element's sites in the structure's order.", "Spin–orbit coupling is left out, which can move the gradients at and beside Np. In our tests it moved some heavy elements' by next to nothing, and Bi's in Bi₂Se₃ by over half.", "The gradients are those of the magnetic state, whose order, uneven filling of the orbitals or slight distortion can give a site a gradient or an asymmetry that the structure's symmetry forbids. Where it makes a site's atoms differ, the largest is given. An NQR line leaves out the hyperfine field of that order, which would split it.", "The remaining notes are on the crystal's structure and ground state.", "A partly filled 5f shell has several states in r²SCAN, and a calculation can end in one that is up to 0.1 eV per atom above the lowest, with another gap and another ranking of the magnetic orders. An order of the 5f electrons can distort a crystal far more here than it really does: in our tests it strained a cubic one by 3.5%.", "The ground state's moments on neptunium are the spins alone, without the orbital moments that spin–orbit coupling brings. The real moments on neptunium, and their order, may be quite different, or they may vanish.", "r²SCAN puts the filled 5f levels of neptunium too high and the empty ones too low, so the real gap may be much wider than r²SCAN's.", "r²SCAN can choose the wrong magnetic order, or give one to a crystal that really has none."], "caution": "Some of these results are doubtful; see the notes after them.", "structure": {"cell": {"a": 11.977, "b": 6.905, "c": 12.326, "beta": 106.52}, "sites": [["Ba", "4i", 0.1204, 0, 0.3899], ["Ba", "4i", 0.3089, 0, 0.8755], ["Rh", "2a", 0, 0, 0], ["Rh", "2d", 0, 0.5, 0.5], ["Np", "4i", 0.3949, 0, 0.2371], ["S", "4i", 0.1736, 0, 0.152], ["S", "4i", 0.3913, 0, 0.6377], ["S", "8j", 0.0774, 0.241, 0.9032], ["S", "8j", 0.1264, 0.2546, 0.6092]], "relaxed_in": "r²SCAN", "starting_structure": "a calculated one from the Alexandria database"}, "values": {"sites": {"Ba1": {"Vzz_1e21_V_per_m2": -6.15, "asymmetry": 0.89, "isotope": "137Ba", "quadrupole_coupling_size_MHz": 35.1, "highest_NQR_line_MHz": 19.7}, "Ba2": {"Vzz_1e21_V_per_m2": -2.38, "asymmetry": 0.52, "isotope": "137Ba", "quadrupole_coupling_size_MHz": 13.6, "highest_NQR_line_MHz": 7.09}, "Rh1": {"Vzz_1e21_V_per_m2": 0.87, "asymmetry": 0.75}, "Rh2": {"Vzz_1e21_V_per_m2": 5.48, "asymmetry": 0.55}, "Np": {"Vzz_1e21_V_per_m2": null}, "S1": {"Vzz_1e21_V_per_m2": 8.0, "asymmetry": 0.26, "Vzz_axis": "towards a neighbouring Rh", "isotope": "33S", "quadrupole_coupling_size_MHz": 13.4, "highest_NQR_line_MHz": 6.79}, "S2": {"Vzz_1e21_V_per_m2": 9.01, "asymmetry": 0.27, "Vzz_axis": "at 12° to its shortest bond (to Rh)", "isotope": "33S", "quadrupole_coupling_size_MHz": 15.1, "highest_NQR_line_MHz": 7.65}, "S3": {"Vzz_1e21_V_per_m2": 7.59, "asymmetry": 0.47, "Vzz_axis": "towards a neighbouring Rh", "isotope": "33S", "quadrupole_coupling_size_MHz": 12.7, "highest_NQR_line_MHz": 6.6}, "S4": {"Vzz_1e21_V_per_m2": 10.2, "asymmetry": 0.24, "Vzz_axis": "towards a neighbouring Rh", "isotope": "33S", "quadrupole_coupling_size_MHz": 17.1, "highest_NQR_line_MHz": 8.62}}}, "ground_state": {"method": "r²SCAN", "program": "dft", "energy_above_hull_meV_per_atom": 67, "magnetic_order": "ferromagnetic", "kind_of_order_is_decided_in_this_method": false}, "notes_on_the_results": {"notes": ["In 10²¹ V/m², Vzz comes out as −14.9 (asymmetry 0.81) at Np. That isn't given as a value, since the f shell may be partly filled, and this calculation can't be relied on for which of its orbitals are filled.", "By Löwdin's projections, S1's p orbital along the axis of Vzz holds 1.37 electrons, and the two across it 1.59 each on average; S2's p orbital along the axis of Vzz holds 1.39 electrons, and the two across it 1.56 each on average; S4's p orbital along the axis of Vzz holds 1.39 electrons, and the two across it 1.58 each on average. These counts move charge from anions to cations, so they compare only between sites with like neighbours, and to about 0.03 electron. In our tests such counts followed large changes of a gradient, but not always those of about 10%.", "Where the asymmetry is near 1, Vzz's sign and axis say little.", "The remaining notes are on the crystal's structure and ground state.", "The crystal's relaxation began in space group R-3m with 20 atoms in the primitive cell, and didn't keep that symmetry."]}, "run_times": {"this_property": ["r²SCAN single point with electric field gradients (40 atoms, 48 k-points, spin-polarised): 2.6 min on 16 vCPUs (AMD EPYC).", "r²SCAN single point (40 atoms, 48 k-points, spin-polarised): 5.4 min on 16 vCPUs (Intel Xeon).", "Together these used 2.1 vCPU-hours."]}}